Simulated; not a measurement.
{"formula": "Tl3PbBr5", "space_group": "P2_12_12_1", "property": "refractive index and optical absorption", "method": {"name": "r²SCAN+rVV10 by independent particles, moved to HSE06's gap, without excitons, local fields, phonons or spin–orbit coupling", "program": "dft", "known_error": "In our tests on 54 crystals with direct gaps over 1.2 eV, it missed the refractive index measured below the gap by 3% on average, while Abbe numbers were about a quarter too high, and absorption near the edge was often only half the measured."}, "notes": ["If p, d or f levels of Tl and Pb form a band edge, spin–orbit coupling mixes them, which can brighten a weak or forbidden transition, though not one that parity forbids.", "The onsets share the error of HSE06's gap. In our tests on ten halides of Tl or Pb, HSE06 without spin–orbit coupling missed the measured gap by 0.3 eV on average, either way.", "In our tests on five halides of Tl or Pb, HSE06's gap with the coupling was 0.4 to 1.0 eV narrower than the measured one.", "Coordinates of k are in the reciprocal axes of the conventional cell.", "The remaining notes are on the crystal's structure and ground state.", "Without spin–orbit coupling, the gap in r²SCAN+rVV10 of a halide of Tl or Pb is typically about 10% too narrow.", "With spin–orbit coupling a gap in r²SCAN+rVV10 is usually too narrow, so it needn't be nearer the real one than the gap without."], "caution": "Some of these results are doubtful; see the notes after them.", "values": {"refractive_index_at_long_wavelengths": 2.31, "electronic_permittivity": 5.36, "refractive_index_at_589_nm": 2.45, "refractive_index_at_589_nm_by_polarisation": {"along a": 2.43, "along b": 2.45, "along c": 2.46}, "birefringence_at_long_wavelengths": 0.019, "birefringence_at_589_nm": 0.025, "abbe_number": 13, "onset_of_direct_absorption_at_1_per_μm_eV": 3.75, "onset_above_band_gap_eV": 0.06, "onset_of_direct_absorption_at_10_per_μm_eV": 3.97, "direct_absorption_at_589_nm_per_μm": 0, "efficiency_of_an_ideal_solar_cell_0.5_μm_thick_by_direct_absorption_percent": 0.4}, "structure": {"cell": {"a": 8.441, "b": 9.02, "c": 15.251}, "sites": [["Tl", "4a", 0.0618, 0.0926, 0.2878], ["Tl", "4a", 0.0811, 0.1694, 0.9782], ["Tl", "4a", 0.2204, 0.705, 0.054], ["Pb", "4a", 0.0723, 0.5394, 0.7948], ["Br", "4a", 0.0821, 0.9985, 0.521], ["Br", "4a", 0.0816, 0.8518, 0.8665], ["Br", "4a", 0.1031, 0.4445, 0.3897], ["Br", "4a", 0.2287, 0.2107, 0.7756], ["Br", "4a", 0.2381, 0.3416, 0.1505]], "relaxed_in": "r²SCAN+rVV10", "starting_structure": "a measured one from the Crystallography Open Database"}, "ground_state": {"method": "r²SCAN+rVV10", "program": "dft", "energy_above_hull_meV_per_atom": 0, "magnetic_order": "none"}, "notes_on_the_results": {"notes": ["Every transition is moved up by 0.42 eV, which makes the least direct gap 3.69 eV, as in HSE06. That is also its band gap.", "The transition across r²SCAN+rVV10's least direct gap, at a point near k = (0.36, 0.39, 0), is weak: its Kane energy 2|p|²/m is 0.02 eV, as a mean over polarisations (0.01 along a, 0.03 along b and 0.01 along c). The first transition at that point whose mean Kane energy is 1 eV or more lies 0.09 eV higher.", "The polarisations' onsets lie close together: their spread, from where one reaches 1 per μm to where all do, is 0.05 eV.", "Up to 11 eV, the mean ε₂, smoothed by 0.1 eV, has a peak of 11 at 5.2 eV.", "Spin–orbit coupling, which is left out, narrows the least direct gap by 0.57 eV, and may move the onsets by as much. A solar cell's efficiency could be far from this one.", "The remaining notes are on the crystal's structure and ground state.", "The ground state's band edges weren't searched for again with spin–orbit coupling, so its gap with that may be too wide."]}, "run_times": {"this_property": ["HSE06 single point with band energies (36 atoms, 4 k-points, bands at 8 k-points): 59 s on 32 vCPUs (Intel Xeon).", "r²SCAN+rVV10 single point with independent-particle optics (36 atoms, 18 k-points, 376 bands, k·p interpolation between the k-points): 1.9 min on 16 vCPUs (AMD EPYC).", "r²SCAN+rVV10 single point with independent-particle optics (36 atoms, 18 k-points, 1 k-point for the optics, 82 empty bands): 88 s on 16 vCPUs (AMD EPYC).", "Together these used 85 vCPU-minutes."]}}